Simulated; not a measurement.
{"formula": "CaZrV2O8", "space_group": "I-4m2", "property": "lattice thermal conductivity", "of": {"temperature_K": 300}, "method": {"name": "the phonons' Boltzmann equation with three-phonon, four-phonon and isotope scattering, and wave-like tunnelling between branches, on forces from r²SCAN", "program": "The DFT code, phono3py 4.13 and FourPhonon 1.3, with our own scripts for the force constants", "known_error": "In our test of r²SCAN near 300 K on 44 crystals that are bonded in three dimensions, it lay typically 13% above single crystals' measured values and 50% above polycrystals', and one in ten was off by a factor of 2."}, "notes": ["The crystal is taken as perfectly ordered, and any mixing of its elements on one kind of site, as in a solid solution, would usually lower the conductivity, and greatly if their masses differ widely.", "The conductivity is a mean over directions, for the perfect lattice as it is at 0 K, whether or not that survives to this temperature.", "The force constants were fitted to the forces in 118 randomly displaced supercells, with Born charges found by perturbation theory with r²SCAN.", "The strongest bonds set the cubic forces' share, which says little of a loosely held atom.", "The carriers' medians are weighted by the heat that each mode carries, and that of the free path needn't be the product of the other two. These medians follow whichever modes still carry the heat, so more scattering can raise them.", "Branches are counted from the lowest at each wavevector.", "The phonons' mesh has 686 wavevectors, and a listed mode's share of the heat is that of all its equivalent wavevectors together. The modes nearest Γ also stand for the longer waves that the mesh misses, so their shares, and those of the lowest frequencies, depend on the mesh.", "Tunnelling between branches is in the conductivity, and is left out of the shares of the heat and of the medians.", "An element's sites are numbered in the order in which the structure lists them.", "Wavevectors q are in the reciprocal axes of the conventional cell.", "The remaining notes are on the crystal's structure and ground state.", "In our tests on thirteen oxides of pentavalent V, the gap in r²SCAN was from 13% narrower than the measured one to 30% wider, and more often wider."], "values": {"conductivity_W_per_m_K": 5.7, "conductivity_by_axis_W_per_m_K": {"a": 5.2, "b": 5.2, "c": 6.9}, "isotopically_pure_conductivity_W_per_m_K": 5.8, "conductivity_in_100_nm_grains_W_per_m_K": 4.6, "conductivity_by_axis_within_one_100_nm_grain_W_per_m_K": {"a": 4.1, "b": 4.1, "c": 5.8}, "frequency_below_which_heat_is_carried_in_100_nm_grains_cm-1": {"50%": 98, "90%": 276}, "percent_of_heat_by_the_lowest_three_branches_in_100_nm_grains": 61, "lattice_thermal_diffusivity_mm2_per_s": 2.4, "isochoric_heat_capacity_MJ_per_m3_K": 2.42, "heat_carriers": {"median_free_path_nm": 17, "median_speed_km_per_s": 3.5, "median_lifetime_ps": 3.6, "percent_of_heat_capacity_that_carries_half_the_heat": 1.7}, "frequency_below_which_heat_is_carried_cm-1": {"50%": 87, "90%": 254}, "percent_of_heat_by_frequency_cm-1": {"0 to 50": 15, "50 to 100": 45, "100 to 150": 18, "150 to 200": 9, "200 to 250": 4, "250 to 300": 4, "300 to 350": 2, "over 350": 4}, "percent_of_heat_by_branch": {"1": 30, "2": 21, "3": 17, "4": 5, "5": 2, "6": 3, "7 to 36": 21}, "modes_that_carry_the_most_heat": [{"branch": 1, "at": "q = (1/7, 0, 0)", "equivalent_wavevectors": 4, "frequency_cm-1": 16, "speed_km_per_s": 2.3, "lifetime_ps": 150, "percent_of_heat": 4.3}, {"branch": 3, "at": "q = (1/7, 0, 1/7)", "equivalent_wavevectors": 8, "frequency_cm-1": 82, "speed_km_per_s": 8.0, "lifetime_ps": 5.7, "percent_of_heat": 3.7}, {"branch": 3, "at": "q = (1/7, 0, 0)", "equivalent_wavevectors": 4, "frequency_cm-1": 54, "speed_km_per_s": 7.7, "lifetime_ps": 9.4, "percent_of_heat": 2.9}, {"branch": 1, "at": "q = (1/7, 0, 1/7)", "equivalent_wavevectors": 8, "frequency_cm-1": 31, "speed_km_per_s": 3.1, "lifetime_ps": 22, "percent_of_heat": 2.2}, {"branch": 2, "at": "q = (1/7, 0, 0)", "equivalent_wavevectors": 4, "frequency_cm-1": 24, "speed_km_per_s": 3.5, "lifetime_ps": 33, "percent_of_heat": 2.2}, {"branch": 2, "at": "q = (1/7, 0, 1/7)", "equivalent_wavevectors": 8, "frequency_cm-1": 51, "speed_km_per_s": 5.1, "lifetime_ps": 8.0, "percent_of_heat": 2.1}, {"branch": 1, "at": "q = (2/7, 1/7, 1/7)", "equivalent_wavevectors": 16, "frequency_cm-1": 61, "speed_km_per_s": 4.7, "lifetime_ps": 6.0, "percent_of_heat": 1.9}, {"branch": 3, "at": "q = (0, 0, 1/7)", "equivalent_wavevectors": 2, "frequency_cm-1": 72, "speed_km_per_s": 9.1, "lifetime_ps": 7.0, "percent_of_heat": 1.8}], "heat_capacity_weighted_anharmonic_linewidth_percent_of_frequency": 2.6, "cubic_forces_at_classical_thermal_displacements_percent_of_harmonic": 14, "four_phonon_percent_of_heat_carrying_phonons_scattering": 9, "tunnelling_percent_of_conductivity": 10}, "structure": {"cell": {"a": 7.011, "c": 6.143}, "sites": [["Ca", "2a", 0, 0, 0], ["Zr", "2c", 0, 0.5, 0.25], ["V", "2b", 0, 0, 0.5], ["V", "2d", 0, 0.5, 0.75], ["O", "8i", 0.1964, 0, 0.6649], ["O", "8i", 0.3219, 0, 0.0612]], "relaxed_in": "r²SCAN", "starting_structure": "a calculated one from the Materials Project"}, "ground_state": {"method": "r²SCAN", "program": "dft", "energy_above_hull_meV_per_atom": 0, "magnetic_order": "none"}, "notes_on_the_results": {"notes": ["The conductivity would be 9% higher without four-phonon scattering, and unchanged in the relaxation-time approximation.", "Our own correction for the longest sound waves, which phono3py's mesh samples poorly, gives 10% of the conductivity.", "The grains' walls are taken to scatter every phonon. The conductivity in grains includes 0.60 W/(m K) of tunnelling, which was calculated again with the walls' scattering added to the modes' widths. The values by axis within one grain include tunnelling.", "Tunnelling isn't calculated again for the mean values without four-phonon scattering and with one isotope of each element, but is held at 0.60 W/(m K).", "By the fitted force constants, the lowest optical mode at Γ is 88 cm⁻¹, moving the atoms mostly perpendicular to c, with 100% of its kinetic energy on O (60% on O2 and 40% on O1); and the lowest mode of the waves that double the cell, at the zone-boundary point q = (0, 0, 1), is 66 cm⁻¹, moving the atoms mostly perpendicular to c, with 31% of its kinetic energy on O (20% on O2 and 11% on O1), 31% on V (18% on V2 and 12% on V1), 26% on Zr and 12% on Ca. A mode can be low because its atoms are heavy, so these shares needn't show which atom is held most loosely.", "A separate calculation of its harmonic spectrum, by frozen waves, found no imaginary mode at its own wavevectors."]}, "run_times": {"this_property": ["Drawing of randomly displaced supercells: 2 s on 4 vCPUs (AMD EPYC).", "r²SCAN single point, 62 runs: from 12 s (36 atoms, 2×2×2 k-mesh) to 24 s (48 atoms, 9 k-points) on 4 vCPUs (AMD EPYC), summing to 20 min.", "r²SCAN single point, 60 runs: from 8 s (60 atoms, 6 k-points) to 15 s (60 atoms, 12 k-points) on 16 vCPUs (AMD EPYC), summing to 11 min.", "r²SCAN DFPT permittivity and Born charges with their ground state (12 atoms, 5×5×5 k-mesh, further k-points of its own for the field's response): 16 s on 4 vCPUs (Intel Xeon 6975P-C).", "phono3py and FourPhonon, phonon Boltzmann transport with three-phonon scattering and randomly sampled four-phonon processes, after a fit of force constants to given forces (12 atoms, 686 three-phonon q-points): 3.7 min on 16 vCPUs (AMD EPYC).", "Together these used 5.1 vCPU-hours."]}}